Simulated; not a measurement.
{"formula": "Ir2Zn11", "space_group": "I-43m", "property": "vacancy", "of": {"defect": "Zn vacancy", "site": ["Zn", "8c", 0.3945, 0.3945, 0.3945], "charge": 0}, "method": {"name": "r²SCAN supercell, relaxed in a fixed cell", "program": "dft", "known_error": "In 25 pure metals the vacancy's energy was 0.3 eV from the measured one on average and up to 1.1 eV off; no alloy or metallic compound was checked, and of magnetic compounds only two oxides, whose O vacancies were 0.3 and 0.9 eV too high."}, "notes": ["It is in a supercell of 104 atoms that repeats every 12.8 Å.", "In the compound the chemical potential of Zn is at most its element's, and wherever it is lower, the vacancy costs less by as much.", "An element's sites are numbered in the order in which the structure lists them.", "The values leave out spin–orbit coupling."], "values": {"formation_energy_with_its_atom_put_in_its_element_eV": 0.89, "the_same_with_no_atom_moved_eV": 1.35, "element_as": "hcp Zn (space group P6_3/mmc)", "change_of_net_moment_muB": 0.0}, "structure": {"cell": {"a": 9.019}, "sites": [["Ir", "8c", 0.1734, 0.1734, 0.1734], ["Zn", "8c", 0.3945, 0.3945, 0.3945], ["Zn", "12e", 0.3567, 0, 0], ["Zn", "24g", 0.1916, 0.1916, 0.4578]], "relaxed_in": "r²SCAN", "starting_structure": "a measured one from the Crystallography Open Database"}, "ground_state": {"method": "r²SCAN", "program": "dft", "energy_above_hull_meV_per_atom": 0, "magnetic_order": "none"}, "notes_on_the_results": {"notes": ["Of the sites that DFT relaxed, the cheapest is Zn1. The energy with no atom moved is rough, since it adds the gain by relaxing as found on the relaxation's coarser k-points.", "Relaxing moves the nearest atoms: 9 Zn by 0.07 to 0.29 Å inwards; 3 Ir by 0.10 Å outwards. The distances that shorten by 0.4 Å or more, to under 3.6 Å, are 3 Zn–Zn from 3.40 to 3.00 Å.", "The final run's finer k-points raised the vacancy's energy by 0.12 eV, which is included. A learned potential (PET-OMat) gave DFT its first guesses, and found no other low minimum by pushing the atoms around this vacancy. Also relaxed: Zn2, 0.31 eV higher (its largest move is Zn's 0.15 Å); Zn3, 0.39 eV higher (its largest move is Zn's 0.15 Å). That comparison is only on the relaxation's coarser k-points."]}, "run_times": {"this_property": ["The learned potential PET-OMat, relaxations of a supercell with a vacancy (103 atoms, 3 defect positions): 1.7 min on 16 vCPUs (AMD EPYC).", "r²SCAN relaxation in a fixed cell, 4 runs (16 k-points, 4 steps): from 54 s to 1.8 min (both of those: 103 atoms) on 16 vCPUs (AMD EPYC), summing to 4.8 min.", "r²SCAN single point, 11 runs: from 31 s (26 atoms, 500 k-points) to 3.7 min (103 atoms, 5×5×5 k-mesh) on 16 vCPUs (AMD EPYC), summing to 19 min.", "r²SCAN single point (26 atoms, 4×4×4 k-mesh): 17 s on 4 vCPUs (AMD EPYC).", "Together these used 6.7 vCPU-hours.", "Its runs, timed or not, include those on the perfect crystal, but not any shared ones behind its element's energy."]}}